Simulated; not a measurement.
{"formula": "Ca2Ni2RhGe2", "space_group": "Pmma", "property": "relaxed structure and formation energy", "method": {"name": "r²SCAN", "program": "dft", "known_error": "On alloys and other crystals with few anions or none in our tests, it missed measured formation enthalpies by 0.05 eV per atom and volumes by 1.5% on average. Its competing phases and elements may have used any of our builds. Put on one zero, their energies agreed within 0.13 meV per atom in nine of ten, but about one magnetic run in fifty ended in another state."}, "notes": ["A learned potential took the relaxation's first steps, and DFT finished it. No distortion of lower symmetry was looked for, except any that an order of spins or orbitals brings, so the crystal may be unstable against one.", "The hull is built from a list of measured and predicted phases of these elements, in the same method. Most of those were relaxed by a learned potential and then loosely by DFT, which in a few left the potential's cell as it was.", "In our tests the cohesive energies of 22 transition metals missed by 0.4 eV per atom on average, and a compound carries its elements' errors in proportion.", "The states at the Fermi level are averaged over about 0.1 eV.", "A label such as Ca1 counts that element's sites, in the structure's order.", "The formation energy is relative to fcc Ca, ferromagnetic fcc Ni, fcc Rh and diamond Ge.", "Our list of phases has no other structure of this formula, so none was compared."], "values": {"formation_energy_eV_per_atom": -0.576, "energy_above_hull_meV_per_atom": 39, "cohesive_energy_eV_per_atom": 4.39, "band_gap_eV": 0.0, "states_at_fermi_level_per_eV_per_atom": 0.49, "unenhanced_sommerfeld_coefficient_mJ_per_K2_per_mol_of_atoms": 1.16, "density_g_per_cm3": 5.74, "volume_Å3_per_atom": 18.4, "magnetic_order": "none", "dimensions_of_bonding": 3, "is_polar": false, "nearest_neighbours_Å": {"Ni–Ge": 2.37, "Rh–Ge": 2.51, "Ca–Ni": 2.77, "Ca–Ge": 3.05}, "neighbours": {"Ca1": "6 Ge (4 at 3.13 and 2 at 3.48 Å), 2 Rh at 3.16 Å, 4 Ni at 3.20 Å and 4 Ca at 3.85 Å", "Ca2": "4 Ni (2 at 2.77 and 2 at 2.90 Å), 5 Ge (1 at 3.05 and 4 at 3.26 Å), 2 Rh at 3.16 Å and 4 Ca at 3.85 Å [1 more Ge at 3.91 Å]", "Ni": "3 Ge (1 at 2.37 and 2 at 2.38 Å), 1 Ni at 2.50 Å, 2 Rh at 2.63 Å and 4 Ca (1 at 2.77, 1 at 2.90 and 2 at 3.20 Å)", "Rh": "4 Ge (2 at 2.51 and 2 at 2.62 Å), 4 Ni at 2.63 Å and 4 Ca at 3.16 Å", "Ge1": "4 Ni at 2.38 Å, 2 Rh at 2.62 Å and 6 Ca (4 at 3.26 and 2 at 3.48 Å) [distorted icosahedron]", "Ge2": "2 Ni at 2.37 Å, 2 Rh at 2.51 Å and 5 Ca (1 at 3.05 and 4 at 3.13 Å)"}, "lowest_mixture_of_other_formulas": [{"formula": "Ca5Ni17Ge8", "space_group": "Amm2", "share_of_atoms": 0.429, "formation_energy_eV_per_atom": -0.421, "structure_is_from": "the Materials Project"}, {"formula": "Ca3Rh2Ge2", "space_group": "Pbcm", "share_of_atoms": 0.4, "formation_energy_eV_per_atom": -0.805, "structure_is_from": "Alexandria"}, {"formula": "Ca2Ni3Ge2", "space_group": "Pmma", "share_of_atoms": 0.1, "formation_energy_eV_per_atom": -0.512, "structure_is_from": "the Materials Project"}, {"formula": "CaRh2Ge2", "space_group": "I4/mmm", "share_of_atoms": 0.071, "formation_energy_eV_per_atom": -0.867, "structure_is_from": "the Materials Project"}], "energy_above_that_mixture_meV_per_atom": 39}, "structure": {"cell": {"a": 9.136, "b": 4.056, "c": 6.954}, "sites": [["Ca", "2a", 0, 0, 0], ["Ca", "2f", 0.25, 0.5, 0.3374], ["Ni", "4j", 0.0676, 0.5, 0.6562], ["Rh", "2e", 0.25, 0, 0.6855], ["Ge", "2c", 0, 0, 0.5], ["Ge", "2f", 0.25, 0.5, 0.899]], "relaxed_in": "r²SCAN", "before_relaxation": {"source": "a calculated one, made by putting other elements into a structure from the Materials Project or the Crystallography Open Database and relaxing it with the learned potential PET-OMat", "space_group": "Pmma", "cell": {"a": 9.285, "b": 4.089, "c": 6.902}, "sites": [["Ca", "2a", 0, 0, 0], ["Ca", "2f", 0.25, 0.5, 0.3419], ["Ni", "4j", 0.0636, 0.5, 0.6625], ["Rh", "2e", 0.25, 0, 0.6861], ["Ge", "2c", 0, 0, 0.5], ["Ge", "2f", 0.25, 0.5, 0.9007]]}}, "notes_on_the_results": {"notes": ["No lower state came from starting with parallel or opposed spins."]}, "run_times": {"relaxation_and_ground_state": ["The learned potential PET-OMat, first guess at the structure, which DFT may not use (14 atoms): 12 s on 4 vCPUs (AMD EPYC).", "r²SCAN single point, 12 runs: from 11 s (14 atoms, 120 k-points, light settings) to 3.9 min (28 atoms, 60 k-points, spin-polarised, light settings) on 4 vCPUs, summing to 13 min.", "r²SCAN relaxation (14 atoms, 144 k-points, 5 steps): 1.9 min on 4 vCPUs (AMD EPYC 7R43).", "r²SCAN single point with band energies (14 atoms, 168 k-points, bands at 186 k-points): 66 s on 4 vCPUs (Intel Xeon 6975P-C).", "Together these used 63 vCPU-minutes."]}}